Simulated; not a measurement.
{"material": "amorphous Nb₀.₉B₀.₁O₁.₇₅N₀.₄₄ on GaN", "family": "amorphous insulators on GaN and silicon carbide", "design": {"channel": "GaN", "host": "Nb", "guest": "B", "share": 0.1, "nitrogen": 0.2}, "what": "one cell of amorphous Nb₀.₉B₀.₁O₁.₇₅N₀.₄₄", "formula": "Nb29B3N14O56", "method": "Quenched from the melt with the learned potential PET-MAD, which also gave the vibrations, and relaxed with its cell in r²SCAN (our DFT code). The gap with vibrations is from one snapshot, so its difference from the gap at rest is noisy. A gap is at Γ. It passes over one filled level for every 20 anions, and up to as many empty ones that are spread over fewer than ten atoms. The optical permittivity is from r²SCAN in VASP.", "check_against_measurements": {"summary": "Barriers for holes were compared with 18 photoemission values from three groups, mostly of simple oxides on GaN. A change of insulator within one group's values was 0.63 eV off, against 1.03 eV for predicting no change, but among the metal oxides alone it was hardly better than predicting no change. Barriers for electrons failed the same check (1.6 eV off, no better than no change), and oxynitrides, the interface's own dipole and the other properties are unchecked.", "properties": {"barrier for holes": {"bar": "missed, with an error in a change of 0.63 eV, where 0.5 was allowed and predicting no change gives 1.03", "least_change_taken_as_resolved": "0.65 eV"}}, "failed": {"barrier for electrons": "an error in a change of 1.63 eV, against a bar of 0.50 and 1.60 for predicting no change"}}, "known_limit": "Against 12 measured cases on GaN and SiC, ten of this method's conduction edges were within about 0.8 eV, as often high as low. MgO's was about 3 eV too low, and that of an oxide of Al and Ti 1.5 eV too high. So a change in the barrier for electrons between insulators was no better than predicting none.", "caveats": ["By our own rule, a cell is partly crystallised if its cations' strongest Bragg peak is over half a perfect crystal's. Glassy ones have 0.15 to 0.4 of it, and some lie between.", "The hybrid's gaps of these glasses can miss those of real films by about 2 eV either way. Silica's is 9.9 eV against a measured 8.9 (Afanas'ev and Stesmans, 2000), and MgO's barriers on GaN are 2.3 eV for holes and 0.1 for electrons, against a measured 1.2 and 2.8 (Supardan and colleagues, 2019)."], "quench_ps": 13.8, "partly_crystallised": false, "gap_ev": {"r2scan": 2.854, "hse06": 3.661, "dielectric_dependent_pbe0": 4.145, "dielectric_dependent_pbe0_with_vibrations": 4.0}, "cations": {"B": {"anions_around": 3.0, "median_bond_angstrom": 1.383}, "Nb": {"anions_around": 5.414, "median_bond_angstrom": 1.962}}, "largest_force_left_ev_angstrom": 0.105, "structure_from_learned_potential": {"lattice_angstrom": [[12.036, 0.0, 0.0], [0.0, 12.036, 0.0], [0.0, 0.0, 12.036]], "sites_fractional": [["O", 0.4522, 0.4782, 0.9552], ["Nb", 0.9178, 0.1695, 0.6899], ["Nb", 0.7604, 0.5338, 0.7686], ["O", 0.6088, 0.8942, 0.4178], ["Nb", 0.4751, 0.5596, 0.6192], ["O", 0.4683, 0.0503, 0.6431], ["O", 0.0694, 0.4807, 0.1185], ["Nb", 0.1719, 0.5707, 0.4701], ["O", 0.8279, 0.5756, 0.6085], ["O", 0.4021, 0.9848, 0.0137], ["Nb", 0.2523, 0.9801, 0.9267], ["O", 0.7886, 0.0548, 0.2042], ["O", 0.2669, 0.6005, 0.0983], ["O", 0.2147, 0.4241, 0.7278], ["O", 0.1421, 0.787, 0.1297], ["Nb", 0.993, 0.3603, 0.2044], ["O", 0.6272, 0.2637, 0.6537], ["N", 0.1541, 0.3036, 0.2024], ["Nb", 0.1106, 0.9029, 0.6881], ["N", 0.2219, 0.7956, 0.7135], ["O", 0.8076, 0.1662, 0.8091], ["Nb", 0.6811, 0.1735, 0.2208], ["O", 0.4833, 0.5139, 0.3353], ["O", 0.6109, 0.5487, 0.7057], ["N", 0.9417, 0.0182, 0.6513], ["O", 0.7897, 0.3859, 0.7626], ["O", 0.1301, 0.9851, 0.8201], ["O", 0.1858, 0.9749, 0.5717], ["O", 0.076, 0.6184, 0.6502], ["O", 0.4068, 0.9051, 0.4774], ["Nb", 0.2676, 0.9491, 0.4317], ["Nb", 0.9217, 0.6896, 0.6397], ["Nb", 0.4134, 0.1662, 0.7451], ["N", 0.3771, 0.4314, 0.1666], ["O", 0.8137, 0.8109, 0.5911], ["O", 0.2601, 0.8147, 0.9412], ["O", 0.4513, 0.4324, 0.5449], ["Nb", 0.222, 0.6426, 0.7118], ["O", 0.0225, 0.8214, 0.5549], ["Nb", 0.9339, 0.0563, 0.2642], ["O", 0.8999, 0.9974, 0.4072], ["O", 0.1072, 0.0731, 0.2824], ["N", 0.3224, 0.0999, 0.84], ["O", 0.2204, 0.5944, 0.8744], ["O", 0.9954, 0.3957, 0.358], ["Nb", 0.8362, 0.9579, 0.5479], ["Nb", 0.4921, 0.3856, 0.0744], ["O", 0.2834, 0.9303, 0.268], ["O", 0.6637, 0.685, 0.3293], ["Nb", 0.5424, 0.0135, 0.5096], ["Nb", 0.4339, 0.1001, 0.1068], ["O", 0.289, 0.0987, 0.4206], ["Nb", 0.7054, 0.2184, 0.5127], ["Nb", 0.1497, 0.9403, 0.1858], ["N", 0.1792, 0.0197, 0.0547], ["Nb", 0.2318, 0.2119, 0.3181], ["O", 0.7215, 0.2567, 0.1068], ["O", 0.3422, 0.3068, 0.3735], ["Nb", 0.3292, 0.4424, 0.8585], ["O", 0.1117, 0.247, 0.4335], ["N", 0.8509, 0.2367, 0.5696], ["N", 0.752, 0.5424, 0.9293], ["N", 0.2415, 0.5535, 0.3266], ["N", 0.885, 0.6519, 0.7922], ["Nb", 0.4962, 0.3683, 0.3799], ["Nb", 0.1772, 0.3147, 0.6319], ["O", 0.0531, 0.6748, 0.4332], ["O", 0.6303, 0.3533, 0.4553], ["B", 0.9674, 0.7226, 0.8432], ["O", 0.3829, 0.5737, 0.7486], ["Nb", 0.5518, 0.7491, 0.3873], ["Nb", 0.74, 0.4306, 0.0307], ["O", 0.9903, 0.8073, 0.7671], ["B", 0.071, 0.3539, 0.4335], ["Nb", 0.3605, 0.5858, 0.243], ["Nb", 0.2155, 0.4226, 0.1083], ["O", 0.7528, 0.2066, 0.3583], ["O", 0.8686, 0.4178, 0.1232], ["N", 0.7012, 0.0469, 0.5578], ["O", 0.9477, 0.2111, 0.2067], ["Nb", 0.1772, 0.7024, 0.0018], ["O", 0.5578, 0.1539, 0.8286], ["N", 0.1211, 0.4224, 0.517], ["Nb", 0.6749, 0.2501, 0.8018], ["N", 0.2894, 0.6128, 0.5606], ["N", 0.2402, 0.3707, 0.9659], ["O", 0.5508, 0.2922, 0.2507], ["O", 0.6176, 0.472, 0.1192], ["B", 0.0712, 0.785, 0.4572], ["O", 0.5623, 0.0671, 0.1844], ["O", 0.5421, 0.1446, 0.4378], ["O", 0.0608, 0.2388, 0.7046], ["O", 0.4079, 0.3269, 0.793], ["O", 0.9811, 0.9357, 0.1864], ["O", 0.4643, 0.2329, 0.0329], ["O", 0.427, 0.7242, 0.2851], ["O", 0.1376, 0.8488, 0.3931], ["O", 0.3243, 0.1444, 0.2036], ["O", 0.3013, 0.2273, 0.628], ["O", 0.645, 0.3406, 0.9293], ["O", 0.0306, 0.7075, 0.9364], ["O", 0.5215, 0.6778, 0.5273]]}, "structure_after_r2scan": {"lattice_angstrom": [[11.494, -0.026, -0.565], [-0.026, 12.175, 0.544], [-0.565, 0.544, 12.247]], "sites_fractional": [["O", 0.5293, 0.3958, 0.948], ["Nb", 0.9459, 0.1414, 0.6801], ["Nb", 0.7532, 0.5285, 0.7607], ["O", 0.6048, 0.9129, 0.4283], ["Nb", 0.4517, 0.5613, 0.6142], ["O", 0.4807, 0.0364, 0.6251], ["O", 0.0568, 0.4992, 0.0965], ["Nb", 0.161, 0.5655, 0.4786], ["O", 0.8126, 0.5764, 0.5984], ["O", 0.4165, 0.9693, 0.0359], ["Nb", 0.2797, 0.9785, 0.9254], ["O", 0.7567, 0.0815, 0.1944], ["O", 0.2468, 0.6216, 0.1128], ["O", 0.237, 0.3822, 0.7514], ["O", 0.1295, 0.8214, 0.1091], ["Nb", 0.9951, 0.3898, 0.1979], ["O", 0.6369, 0.2389, 0.6599], ["N", 0.154, 0.3296, 0.1917], ["Nb", 0.1113, 0.8985, 0.6785], ["N", 0.2216, 0.7802, 0.713], ["O", 0.8622, 0.1461, 0.8093], ["Nb", 0.6393, 0.1796, 0.2413], ["O", 0.4859, 0.517, 0.3452], ["O", 0.5945, 0.5513, 0.7088], ["N", 0.9459, 0.9984, 0.6303], ["O", 0.7861, 0.3803, 0.7519], ["O", 0.147, 0.9736, 0.8024], ["O", 0.1865, 0.9719, 0.5574], ["O", 0.0653, 0.6057, 0.6547], ["O", 0.3916, 0.9005, 0.456], ["Nb", 0.243, 0.9616, 0.4182], ["Nb", 0.9069, 0.6903, 0.6282], ["Nb", 0.4622, 0.143, 0.7381], ["N", 0.3637, 0.4528, 0.1781], ["O", 0.7972, 0.8117, 0.5726], ["O", 0.2679, 0.8153, 0.9396], ["O", 0.4433, 0.4349, 0.548], ["Nb", 0.2119, 0.6309, 0.7316], ["O", 0.02, 0.8109, 0.5428], ["Nb", 0.9122, 0.0829, 0.2526], ["O", 0.887, 0.0041, 0.3902], ["O", 0.1264, 0.0646, 0.308], ["N", 0.3622, 0.0707, 0.8257], ["O", 0.1916, 0.6081, 0.8924], ["O", 0.0104, 0.427, 0.3469], ["Nb", 0.8181, 0.9613, 0.5249], ["Nb", 0.4742, 0.3646, 0.1045], ["O", 0.2918, 0.953, 0.2447], ["O", 0.6693, 0.7155, 0.3583], ["Nb", 0.5091, 0.034, 0.4798], ["Nb", 0.3957, 0.0677, 0.1443], ["O", 0.3279, 0.0984, 0.4185], ["Nb", 0.7053, 0.2237, 0.526], ["Nb", 0.1441, 0.9615, 0.1576], ["N", 0.205, 0.0455, 0.0386], ["Nb", 0.2243, 0.215, 0.3195], ["O", 0.6497, 0.2808, 0.1224], ["O", 0.3264, 0.3152, 0.3854], ["Nb", 0.3889, 0.404, 0.8549], ["O", 0.0984, 0.2512, 0.415], ["N", 0.8685, 0.2313, 0.5695], ["N", 0.7367, 0.5263, 0.9129], ["N", 0.2445, 0.5711, 0.3521], ["N", 0.8706, 0.6535, 0.7811], ["Nb", 0.4891, 0.3704, 0.4015], ["Nb", 0.2057, 0.2986, 0.637], ["O", 0.0394, 0.6711, 0.4287], ["O", 0.6422, 0.368, 0.4654], ["B", 0.9525, 0.7275, 0.8321], ["O", 0.3814, 0.5491, 0.7731], ["Nb", 0.5457, 0.771, 0.396], ["Nb", 0.7076, 0.4235, 0.0258], ["O", 0.9886, 0.802, 0.7497], ["B", 0.0752, 0.3584, 0.4273], ["Nb", 0.3565, 0.597, 0.2577], ["Nb", 0.219, 0.443, 0.0915], ["O", 0.737, 0.214, 0.3572], ["O", 0.8454, 0.4203, 0.1236], ["N", 0.6914, 0.0562, 0.539], ["O", 0.9471, 0.2303, 0.2202], ["Nb", 0.1644, 0.7158, 0.9972], ["O", 0.6055, 0.1279, 0.8353], ["N", 0.1293, 0.4078, 0.5213], ["Nb", 0.7278, 0.2324, 0.8108], ["N", 0.2796, 0.605, 0.5845], ["N", 0.311, 0.3749, 0.9884], ["O", 0.5179, 0.3062, 0.2646], ["O", 0.5883, 0.4793, 0.1127], ["B", 0.0614, 0.7794, 0.4493], ["O", 0.5196, 0.0639, 0.2651], ["O", 0.531, 0.1887, 0.4496], ["O", 0.0999, 0.1967, 0.6937], ["O", 0.4506, 0.295, 0.782], ["O", 0.9769, 0.9978, 0.1559], ["O", 0.4578, 0.1946, 0.0787], ["O", 0.4276, 0.7364, 0.278], ["O", 0.1279, 0.8446, 0.3834], ["O", 0.2979, 0.1708, 0.2038], ["O", 0.3346, 0.2202, 0.6195], ["O", 0.7399, 0.2936, 0.9422], ["O", 0.0035, 0.7261, 0.937], ["O", 0.5042, 0.677, 0.5228]]}, "run_times": ["r²SCAN and HSE06 on the channel's crystal in our DFT code (4 atoms): 11 s on 16 vCPUs (Intel Xeon).", "melt, quench and vibrations of the glass with PET-MAD, 6 runs (102 atoms): 1,749 to 2,222 s each on 4 vCPUs (AMD EPYC).", "r²SCAN relaxation of the glass in our DFT code, 6 runs (102 atoms): 201 to 1,009 s each on 16 vCPUs (Intel Xeon).", "levels of the glass in our DFT code, once with HSE06 and twice with dielectric-dependent PBE0, 6 runs (102 atoms): 433 to 757 s each on 16 vCPUs (Intel Xeon).", "melt and quench of the insulator on the channel with PET-MAD, 10 runs (285 atoms): 523 to 1,616 s each on 16 vCPUs (AMD EPYC, Intel Xeon).", "r²SCAN relaxation of the stack in our DFT code, 10 runs (375 atoms): 685 to 2,504 s each on 16 vCPUs (Intel Xeon)."]}